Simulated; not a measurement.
{"formula": "RuAs2", "space_group": "Pnnm", "property": "each d shell's own U and V, and the gap and moments with them", "method": {"name": "linear response for U and V, starting from the crystal as relaxed in r²SCAN", "program": "dft", "settings": {"element": "Ru"}, "run_in": "PBEsol+U+V", "as_run": ["The DFT code calculated U and V by linear response in PBEsol, without spin and with no atom moved, and repeated that until they were self-consistent."], "by_quantity": ["band gap: PBEsol with its own U and V"], "in_general": "U, the repulsion within a d shell, and V, that with the ligands' p shells, come from their occupations' response to shifted levels, self-consistently in PBEsol, on the ground state's structure and magnetic order. A U belongs to its functional and orbitals, here the 2+ ions'. Gaps missed measured ones by 0.7 eV on average. A 3d oxide's valence top can be falsely O p, as in LiCoO₂. The DFT code calculates the states, their responses and each U and V. Our own scripts take means, gaps and orbitals' shares from its outputs, and the middle of any V that it gives only as a range.", "caveats": ["U and V are calculated, but the orbitals on which they act were chosen here partly for giving gaps nearer to some measured ones, perhaps including this crystal's."]}, "notes": ["The DFT code calculated U and V by linear response in PBEsol, without spin and with no atom moved, and repeated that until they were self-consistent."], "structure": {"cell": {"a": 5.435, "b": 6.202, "c": 3.001}, "sites": [["Ru", "2a", 0, 0, 0], ["As", "4g", 0.1708, 0.3668, 0]], "relaxed_in": "r²SCAN", "starting_structure": "a measured one from the Crystallography Open Database"}, "values": {"mean_U_by_linear_response_in_eV": 5.48, "mean_V_to_the_ligands_by_linear_response_in_eV": 0.5, "band_gap_by_PBEsol+U+V_in_eV": 0.39, "largest_moment_of_an_atom_by_PBEsol+U+V_in_μB": 0, "d_share_of_the_valence-band_top_by_PBEsol+U+V_in_%": 0}, "notes_on_the_results": {"notes": ["U: Ru 5.48 eV. V: Ru–As 0.55 eV at 2.46 Å and 0.47 eV at 2.48 Å.", "Raising the d levels of one Ru atom drives electrons out of its shell at 0.595 per eV with the potential held, and at 0.148 once the other electrons have responded. U is roughly the difference of those two rates' reciprocals.", "Occupations of the natural d orbitals, out of 1: Ru, 7.14 electrons, 0.91, 0.89, 0.65, 0.63, 0.49 of each spin.", "Band gap: U and V give 0.39 eV, the same U alone gives 0.30 eV, and plain PBEsol gives 0.42 eV.", "Within 0.3 eV of the k-mesh's band edges, the valence band is 95% As p, and the conduction band 59% Ru d and 35% As p. Here d is counted on the 2+ ions' orbitals."]}, "run_times": {"this_calculation": ["PBEsol+U+V self-consistent Hubbard parameters by DFPT with ground states and bands (6 atoms, 24 k-points, 4-point q-mesh): 63 s on 4 vCPUs (AMD EPYC)."]}}